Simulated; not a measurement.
{"formula": "ScNi", "space_group": "Pm-3m", "property": "relaxed structure and ground state", "method": {"name": "r²SCAN0", "program": "dft", "in_general": "The crystal is relaxed with density functional theory in a plane-wave PAW code, using r²SCAN0, a hybrid of r²SCAN with a quarter of exact exchange, with spin. DFT starts from a learned potential's guess (PET-MAD or PET-OMat) where that lies near the starting structure, and from the starting structure too where the guess goes far. A few collinear magnetic orders are tried wherever a moment survives, and the relaxation keeps the starting symmetry unless such an order lowers it. All this is at 0 K, for perfectly ordered crystals, without zero-point energy, spin–orbit coupling, a Hubbard U or long-range dispersion forces. Here r²SCAN relaxes each crystal first and searches its magnetic orders. r²SCAN0 then relaxes it again on a coarser k-mesh, and its energy is corrected to the usual mesh by the change that r²SCAN shows between the two. In HSE06, where we tested it, that leaves an error of about 2 meV per atom in an insulator, and up to 20 in a metal. Where both functionals give a crystal no moments and a gap of over 0.15 eV, and r²SCAN shows that the coarser mesh displaces its structure, that is corrected in the same way.", "caveats": ["Elemental Ni's magnetic order and energy are in doubt, since its d orbitals have several states. In our tests in HSE06, a ferromagnet of lower symmetry lay 0.05 eV per atom below the cubic one that was compared."]}, "notes": ["r²SCAN0 began from r²SCAN's result, and ran on a coarser k-mesh. Its energy is corrected to the usual mesh by the change that r²SCAN shows between the two, which in a metal leaves it uncertain by 5 to 20 meV per atom.", "Elemental Ni's magnetic order and energy are in doubt, since its d orbitals have several states. In our tests in HSE06, a ferromagnet of lower symmetry lay 0.05 eV per atom below the cubic one that was compared."], "caution": "Some of these results are doubtful; see the notes after them.", "values": {"volume_Å3_per_atom": 15.46, "density_g_per_cm3": 5.57, "formation_energy_eV_per_atom": -0.349, "band_gap_eV": 0.0, "magnetic_order": "none"}, "structure": {"cell": {"a": 3.138}, "sites": [["Sc", "1a", 0, 0, 0], ["Ni", "1b", 0.5, 0.5, 0.5]], "relaxed_in": "r²SCAN0", "starting_structure": "a measured one from the Crystallography Open Database", "before_relaxation": {"space_group": "Pm-3m", "cell": {"a": 3.171}, "sites": [["Sc", "1a", 0, 0, 0], ["Ni", "1b", 0.5, 0.5, 0.5]]}}, "measured": ["Measured at an unlisted temperature: a = 3.171 Å (Transactions of the Metallurgical Society of AIME 224, 1082, 1962; COD 1523178). The relaxed volume is 3.1% smaller."], "notes_on_the_results": {"notes": ["Relaxed ScNi: space group Pm-3m, 2 atoms in the primitive cell, 15.46 Å³ per atom, 5.57 g/cm³", "Neighbours: Sc has 8 Ni at 2.72 Å and 6 Sc at 3.14 Å. Ni has 8 Sc at 2.72 Å and 6 Ni at 3.14 Å.", "Formation energy: −0.349 eV per atom, from hcp Sc (space group P6_3/mmc, ferromagnetic in the lowest state that our search found in r²SCAN0, unlike the real metal) and fcc Ni (space group Fm-3m, antiferromagnetic in the lowest state that our search found in r²SCAN0, unlike the real metal).", "Magnetism: no moments. No lower state with moments came from a search in r²SCAN, or from a start with high spins in r²SCAN0.", "A second start, with a U on the open shells, didn't converge in at least one of the states that were compared. So a lower state may have been missed, which can lie 0.2 eV per atom below this one.", "r²SCAN had relaxed the crystal to 15.57 Å³ per atom.", "Band gap (r²SCAN0): none, so it is a metal."]}, "run_times": {"this_calculation": ["r²SCAN single point, 11 runs: from 1 s (2 atoms, 2,048 k-points, light settings) to 31 s (4 atoms, 1,024 k-points, spin-polarised, light settings) on 4 vCPUs, summing to 1.7 min.", "r²SCAN relaxation, 3 runs (2 atoms, 4 steps): from 14 s to 54 s (both of those: 2,916 k-points, spin-polarised) on 4 vCPUs, summing to 89 s.", "r²SCAN0 single point, 2 runs (2 atoms, 1,372 k-points): 42 s and 53 s (spin-polarised) on 16 vCPUs.", "r²SCAN0 single point, with its SCF unconverged, 2 runs (2 atoms, 1,372 k-points, spin-polarised): 18 to 25 s each on 16 vCPUs.", "r²SCAN0 relaxation (2 atoms, 1,372 k-points, 4 steps): 94 s on 16 vCPUs (AMD EPYC).", "Together these used 74 vCPU-minutes."]}}